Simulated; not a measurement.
{"formula": "Ca3Si2O6(OH)2·2H2O", "space_group": "Cc", "property": "refractive index and optical absorption", "method": {"name": "r²SCAN by independent particles, moved to HSE06's gap, without excitons, local fields, phonons or spin–orbit coupling", "program": "dft", "known_error": "In our tests on 54 crystals with direct gaps over 1.2 eV, it missed the refractive index measured below the gap by 3% on average, while Abbe numbers were about a quarter too high, and absorption near the edge was often only half the measured."}, "notes": ["The onsets share the error of HSE06's gap. In our tests on 19 crystals other than halides to which it gave over 6 eV, HSE06 missed the measured gap, mostly an edge of absorption, by 0.65 eV on average, and was usually too narrow.", "The remaining notes are on the crystal's structure and ground state.", "The gap in r²SCAN is typically 20 to 30% too narrow, by our tests."], "structure": {"cell": {"a": 16.212, "b": 5.627, "c": 11.612, "beta": 126.37}, "sites": [["Ca", "4a", 0, 0.2004, 0], ["Ca", "4a", 0.1187, 0.2195, 0.8212], ["Ca", "4a", 0.1836, 0.2878, 0.5786], ["H", "4a", 0.2979, 0.3002, 0.1577], ["H", "4a", 0.3233, 0.1554, 0.5223], ["H", "4a", 0.3267, 0.3665, 0.054], ["H", "4a", 0.3496, 0.0225, 0.7887], ["H", "4a", 0.4063, 0.262, 0.9522], ["H", "4a", 0.4375, 0.112, 0.0852], ["Si", "4a", 0.2222, 0.2314, 0.2888], ["Si", "4a", 0.4738, 0.1974, 0.7893], ["O", "4a", 0.0345, 0.0597, 0.3691], ["O", "4a", 0.0439, 0.4772, 0.8938], ["O", "4a", 0.1499, 0.0151, 0.1834], ["O", "4a", 0.1623, 0.4801, 0.2268], ["O", "4a", 0.2459, 0.1555, 0.4454], ["O", "4a", 0.2678, 0.3591, 0.0575], ["O", "4a", 0.3308, 0.2315, 0.3107], ["O", "4a", 0.3644, 0.1945, 0.7764], ["O", "4a", 0.4368, 0.2813, 0.0546], ["O", "4a", 0.4414, 0.159, 0.6293]], "relaxed_in": "r²SCAN", "starting_structure": "a calculated one from the Materials Project"}, "values": {"refractive_index_at_long_wavelengths": 1.62, "electronic_permittivity": 2.62, "refractive_index_at_589_nm": 1.63, "refractive_index_at_589_nm_by_polarisation": {"at 26° from a": 1.62, "along b": 1.63, "at 11° from c": 1.64}, "birefringence_at_long_wavelengths": 0.015, "birefringence_at_589_nm": 0.015, "abbe_number": 70, "onset_of_direct_absorption_at_1_per_μm_eV": 7.29, "onset_above_band_gap_eV": 0.73, "onset_of_direct_absorption_at_10_per_μm_eV": 8.03, "direct_absorption_at_589_nm_per_μm": 0, "efficiency_of_an_ideal_solar_cell_0.5_μm_thick_by_direct_absorption_percent": 0.0}, "measured": ["Measured: refractive index 1.62 (afwillite, at 589 nm).", "Measured: refractive index 1.62 (afwillite, powder, mean index)."], "ground_state": {"method": "r²SCAN", "program": "dft", "energy_above_hull_meV_per_atom": 0, "magnetic_order": "none"}, "notes_on_the_results": {"notes": ["Every transition is moved up by 1.11 eV, which makes the least direct gap 6.63 eV, as in HSE06. The band gap in HSE06 is 6.56 eV, and without phonons nothing is absorbed between the two.", "The transition across r²SCAN's least direct gap, at Γ, is weak: its Kane energy 2|p|²/m is 0.15 eV, as a mean over polarisations. That is summed over the 2 transitions within about 0.03 eV of the lowest. The first transition at that point whose mean Kane energy is 1 eV or more lies 1.06 eV higher.", "Direct absorption that is under 1 per μm, but can still matter in a thick piece, begins at the least direct gap of 6.63 eV.", "Some polarisation reaches 1 per μm at 7.07 eV, and at 7.53 eV all of them do, a spread of 0.46 eV. The first polarisation lies nearly perpendicular to the bc plane and the last at 15° from c, 79° apart.", "Up to 14 eV, the mean ε₂, smoothed, has peaks of 3.3 at 10.0 eV and 3.0 at 11.5 eV."]}, "run_times": {"this_property": ["HSE06 single point with band energies (42 atoms, 24 k-points, bands at 3 k-points): 68 s on 16 vCPUs (AMD EPYC).", "r²SCAN single point with independent-particle optics, 2 runs (42 atoms, 45 k-points): 25 s (1 k-point for the optics, 104 empty bands) and 7.7 min (139 empty bands) on 16 vCPUs (AMD EPYC).", "Together these used 2.5 vCPU-hours."]}}